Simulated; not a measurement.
{"formula": "CuAu14Ga", "space_group": "Amm2", "property": "relaxed structure and formation energy", "method": {"name": "r²SCAN", "program": "dft", "known_error": "On alloys and other crystals with few anions or none in our tests, it missed measured formation enthalpies by 0.05 eV per atom and volumes by 1.5% on average. Its competing phases and elements may have used any of our builds. Put on one zero, their energies agreed within 0.13 meV per atom in nine of ten, but about one magnetic run in fifty ended in another state."}, "notes": ["A learned potential took the relaxation's first steps, and DFT finished it. No distortion of lower symmetry was looked for, except any that an order of spins or orbitals brings, so the crystal may be unstable against one.", "The values with spin–orbit coupling rest on a further run, with no atom moved. All the others leave it out.", "The hull is built from a list of measured and predicted phases of these elements, in the same method. Most of those were relaxed by a learned potential and then loosely by DFT, which in a few left the potential's cell as it was.", "In our tests the cohesive energies of 22 transition metals missed by 0.4 eV per atom on average, and a compound carries its elements' errors in proportion.", "The states at the Fermi level are averaged over about 0.1 eV.", "A label such as Au1 counts that element's sites, in the structure's order.", "The formation energy is relative to fcc Cu, fcc Au and α-Ga.", "Our list of phases has no other structure of this formula, so none was compared."], "values": {"formation_energy_eV_per_atom": -0.012, "energy_above_hull_meV_per_atom": 26, "cohesive_energy_eV_per_atom": 3.43, "band_gap_eV": 0.0, "states_at_fermi_level_per_eV_per_atom": 0.3, "unenhanced_sommerfeld_coefficient_mJ_per_K2_per_mol_of_atoms": 0.71, "density_g_per_cm3": 17.53, "volume_Å3_per_atom": 17.12, "magnetic_order": "none", "formation_energy_with_spin_orbit_eV_per_atom": -0.015, "band_gap_with_spin_orbit_eV": 0.0, "states_at_fermi_level_with_spin_orbit_per_eV_per_atom": 0.31, "dimensions_of_bonding": 3, "is_polar": true, "nearest_neighbours_Å": {"Au–Ga": 2.73, "Cu–Au": 2.74, "Au–Au": 2.84}, "neighbours": {"Cu": "10 Au at 2.74 to 2.95 Å and 2 Ga at 2.93 Å [anticuboctahedron]", "Au1 and Au2": "12 Au at 2.84 to 3.02 Å [anticuboctahedron]", "Au3": "11 Au at 2.85 to 2.94 Å and 1 Cu at 2.91 Å [cuboctahedron]", "Au4": "11 Au at 2.86 to 2.93 Å and 1 Ga at 2.97 Å [cuboctahedron]", "Au5": "2 Ga at 2.81 and 2.95 Å, 2 Cu at 2.81 and 2.95 Å and 8 Au at 2.85 to 2.95 Å [anticuboctahedron]", "Au6": "12 Au at 2.84 to 3.01 Å [anticuboctahedron]", "Au7": "1 Ga at 2.73 Å, 1 Cu at 2.74 Å and 10 Au at 2.85 to 3.02 Å [cuboctahedron]", "Ga": "10 Au at 2.73 to 2.97 Å and 2 Cu at 2.93 Å [anticuboctahedron]"}, "lowest_mixture_of_other_formulas": [{"formula": "Au", "share_of_atoms": 0.656}, {"formula": "CuAu2", "space_group": "I4/mmm", "share_of_atoms": 0.188, "formation_energy_eV_per_atom": -0.046, "structure_is_from": "Alexandria"}, {"formula": "Au3Ga2", "space_group": "Pnma", "share_of_atoms": 0.156, "formation_energy_eV_per_atom": -0.187, "structure_is_from": "Alexandria"}], "energy_above_that_mixture_meV_per_atom": 26}, "structure": {"cell": {"a": 9.436, "b": 5.852, "c": 9.92}, "sites": [["Cu", "2a", 0, 0, 0], ["Au", "2b", 0.5, 0, 0.1506], ["Au", "2b", 0.5, 0, 0.6523], ["Au", "4c", 0.2481, 0, 0.8264], ["Au", "4c", 0.2524, 0, 0.3231], ["Au", "4d", 0, 0.2477, 0.2587], ["Au", "4e", 0.5, 0.25, 0.9052], ["Au", "8f", 0.2331, 0.2504, 0.0722], ["Ga", "2a", 0, 0, 0.5015]], "relaxed_in": "r²SCAN", "before_relaxation": {"source": "a calculated one from the Alexandria database", "space_group": "Amm2", "cell": {"a": 9.468, "b": 5.918, "c": 10.145}, "sites": [["Cu", "2a", 0, 0, 0], ["Au", "2b", 0.5, 0, 0.1583], ["Au", "2b", 0.5, 0, 0.6599], ["Au", "4c", 0.2486, 0, 0.8312], ["Au", "4c", 0.252, 0, 0.3286], ["Au", "4d", 0, 0.2485, 0.2585], ["Au", "4e", 0.5, 0.2499, 0.9129], ["Au", "8f", 0.2356, 0.2499, 0.0769], ["Ga", "2a", 0, 0, 0.5027]]}}, "notes_on_the_results": {"notes": ["The relaxed crystal is itself among the listed phases, one from Alexandria.", "No lower state came from starting with parallel spins."]}, "run_times": {"relaxation_and_ground_state": ["The learned potential PET-MAD, first guess at the structure, which DFT may not use (16 atoms): 13 s on 4 vCPUs (AMD EPYC).", "r²SCAN single point, 2 runs (16 atoms): 30 s (120 k-points, light settings) and 35 s (32 k-points, spin-polarised) on 4 vCPUs (Intel Xeon).", "r²SCAN single point, 3 runs (16 atoms): from 20 s (120 k-points, spin-polarised, light settings) to 31 s (768 k-points) on 16 vCPUs (Intel Xeon), summing to 77 s.", "r²SCAN relaxation, 2 runs (16 atoms): 16 s (144 k-points, 7 steps) and 49 s (768 k-points, 6 steps) on 16 vCPUs (AMD EPYC).", "r²SCAN single point with band energies (16 atoms, 180 k-points, bands at 154 k-points): 26 s on 16 vCPUs (AMD EPYC).", "r²SCAN single point with density of states (16 atoms, 75 k-points, 600-point k-mesh for the density of states): 33 s on 16 vCPUs (Intel Xeon).", "r²SCAN+SOC single point with density of states (16 atoms, 75 k-points, 600-point k-mesh for the density of states): 2.0 min on 16 vCPUs (Intel Xeon).", "Together these used 91 vCPU-minutes."]}}